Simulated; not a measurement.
{"formula": "Ti4TaAl5", "space_group": "P4/mmm", "property": "plasma frequency and Fermi velocity", "method": {"name": "r²SCAN", "program": "The DFT code and BoltzTraP2 26.3.1", "known_error": "In our tests on 28 metals, its plasma frequencies missed the measured ones by 13% in the median and were mostly too high, most of all in the magnets Fe and FeSn, at 1.7 and 2.6 times the measured."}, "notes": ["BoltzTraP2 interpolated the bands from 338 irreducible k-points. The sums over the Fermi surface are at 300 K, without spin–orbit coupling. The plasma frequency is Drude's, unscreened. All electrons are taken to have one mean free path λ, which isn't calculated. Correlations that make electrons heavier are left out."], "structure": {"cell": {"a": 2.816, "c": 20.383}, "sites": [["Ti", "2g", 0, 0, 0.2024], ["Ti", "2g", 0, 0, 0.4008], ["Ta", "1a", 0, 0, 0], ["Al", "1d", 0.5, 0.5, 0.5], ["Al", "2h", 0.5, 0.5, 0.1021], ["Al", "2h", 0.5, 0.5, 0.3014]], "relaxed_in": "r²SCAN", "starting_structure": "a calculated one from the Alexandria database"}, "values": {"plasma_frequency_eV": 4.64, "rms_fermi_velocity_1e5_m_per_s": 4.41, "resistivity_times_mean_free_path_1e-16_ohm_m2": 10.7, "lowest_plasma_frequency_eV": 3.99, "highest_plasma_frequency_eV": 4.93, "resistivity_times_mean_free_path_along_best_axis_1e-16_ohm_m2": 9.19, "resistivity_times_mean_free_path_along_worst_axis_1e-16_ohm_m2": 16.2}, "ground_state": {"method": "r²SCAN", "program": "dft", "energy_above_hull_meV_per_atom": 16, "magnetic_order": "none"}, "notes_on_the_results": {"notes": ["The plasma frequency is 4.93 eV in the ab plane and 3.99 along c, with a root mean square of 4.64. On their own k-mesh, these sums have 0.68 states per eV and atom at the Fermi level.", "The resistivity times λ is 9.19 × 10⁻¹⁶ Ω m² in the ab plane and 16.2 along c, with a harmonic mean of 10.7."]}, "run_times": {"this_property": ["r²SCAN single point with band energies (10 atoms, 288 k-points, bands at 70 k-points): 14 s on 4 vCPUs (AMD EPYC).", "r²SCAN single point with band energies, 4 runs (10 atoms, 288 k-points): from 10 s (bands at 338 k-points) to 12 s (bands at 320 k-points) on 16 vCPUs (AMD EPYC), summing to 44 s.", "BoltzTraP2, band interpolation and Boltzmann transport, 3 runs (10 atoms, 9 bands): from 4 s (70 irreducible k-points) to 6 s (338 irreducible k-points) on 4 vCPUs (AMD EPYC), summing to 15 s.", "Together these used 14 vCPU-minutes."]}}